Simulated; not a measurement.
{"formula": "Ba6Sc2Al4O15", "space_group": "P2/c", "property": "point defect", "of": {"defect": "Ba on Sc's site"}, "method": {"name": "HSE06 supercell at one k-point, with the atoms held where r²SCAN left them after a search in PBEsol, and corrected for its size", "program": "VASP 6.6.1, with our DFT code for the band gap and the permittivities, and pydefect 0.10.1 for the correction"}, "notes": ["Charges from +1 to −1 were calculated, in a supercell of 108 atoms whose images lie 9.7 Å apart. There, at one mean-value k-point, away from Γ, VASP relaxed nine defect structures with PBEsol, and then, with r²SCAN, the best at each charge that the defect held. A relaxation stops, often at its first step in the second functional, once it is predicted to gain under 4 meV more in the first or 8 meV in the second, and that gain is counted. One that runs out of steps may have up to 50 meV left. The size correction (after Kumagai and Oba) uses a static permittivity of 15 to 23 by axis.", "The remaining notes are on the crystal's structure and ground state.", "The gap in r²SCAN is typically 20 to 30% too narrow, by our tests."], "caution": "Some of these results are doubtful; see the notes after them.", "structure": {"cell": {"a": 7.756, "b": 5.769, "c": 18.067, "beta": 92.02}, "sites": [["Ba", "2e", 0, 0.2347, 0.25], ["Ba", "2f", 0.5, 0.1926, 0.25], ["Ba", "4g", 0.0276, 0.2475, 0.5884], ["Ba", "4g", 0.4987, 0.2533, 0.5806], ["Sc", "4g", 0.2515, 0.2496, 0.4114], ["Al", "4g", 0.2226, 0.2581, 0.7715], ["Al", "4g", 0.2492, 0.2485, 0.0535], ["O", "2e", 0, 0.7205, 0.25], ["O", "4g", 0.0563, 0.2597, 0.1037], ["O", "4g", 0.2366, 0.0038, 0.4965], ["O", "4g", 0.238, 0.4933, 0.9923], ["O", "4g", 0.2444, 0.023, 0.8347], ["O", "4g", 0.2658, 0.4843, 0.3213], ["O", "4g", 0.3174, 0.1839, 0.6902], ["O", "4g", 0.4674, 0.251, 0.0889]], "relaxed_in": "r²SCAN", "starting_structure": "a guess, made by putting other elements into another crystal's structure, and relaxing or resizing it with learned potentials"}, "values": {"stable_charges": null, "transition_levels": null}, "ground_state": {"method": "r²SCAN", "program": "our DFT code", "energy_above_hull_meV_per_atom": 0, "magnetic_order": "none"}, "notes_on_the_results": {"notes": ["VASP then ran HSE06 on three of the defect's structures and on the perfect cell, with the atoms held. Those are the states that were stable in r²SCAN or might become so, and the hybrid hasn't tested any other charge. The valence-band top is the perfect cell's highest level, moved by r²SCAN's step from its k-point to the true top, and the gap of 5.4 eV is HSE06's by our DFT code.", "Its levels in HSE06 aren't settled, since not every run finished soundly.", "Counting from the valence-band top, the study from r²SCAN's energies, in the same gap, has (+1/−1) at 0.11 eV.", "These further numbers aren't settled. By HSE06's own states, at +1 and −1, (+1/−1) lies 0.21 eV above the valence-band top."], "on_the_method": {"known_error": "This sort of defect wasn't checked systematically, but donors' levels deeper than 0.1 eV were 0.3 eV from measured ones on average, and anion vacancies' 0.5 eV."}}, "run_times": {"this_property": ["Our DFT code, r²SCAN single point (54 atoms, 12 k-points): 7 s on 16 vCPUs (AMD EPYC).", "Our DFT code, HSE06 single point with band energies (54 atoms, 8 k-points, bands at 1 k-point): 4.2 min on 32 vCPUs (Intel Xeon).", "Our DFT code, r²SCAN single point with band energies (54 atoms, 30 k-points, bands at 4 k-points): 17 s on 16 vCPUs (Intel Xeon).", "Our DFT code, r²SCAN DFPT Γ-point phonons, permittivity and Born charges with their ground state (54 atoms, 12 k-points, further k-points of its own for the field's response): 2.6 min on 16 vCPUs (AMD EPYC).", "pydefect, finite-size charge corrections, 22 runs: 2 to 5 s each on 4 vCPUs (AMD EPYC), summing to 72 s.", "Its runs, timed or not, include those on the perfect crystal, and the semilocal search for the defect's structures."]}}